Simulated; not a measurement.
{"formula": "La3Cu4Ge4", "space_group": "Immm", "property": "relaxed structure and formation energy", "method": {"name": "r²SCAN", "program": "dft", "known_error": "On alloys and other crystals with few anions or none in our tests, it missed measured formation enthalpies by 0.05 eV per atom and volumes by 1.5% on average. Its competing phases and elements may have used any of our builds. Put on one zero, their energies agreed within 0.13 meV per atom in nine of ten, but about one magnetic run in fifty ended in another state."}, "notes": ["A learned potential took the relaxation's first steps, and DFT finished it. No distortion of lower symmetry was looked for, except any that an order of spins or orbitals brings, so the crystal may be unstable against one.", "The hull is built from a list of measured and predicted phases of these elements, in the same method. Most of those were relaxed by a learned potential and then loosely by DFT, which in a few left the potential's cell as it was.", "In our tests the cohesive energies of 22 transition metals missed by 0.4 eV per atom on average, and a compound carries its elements' errors in proportion.", "The states at the Fermi level are averaged over about 0.1 eV.", "A label such as La1 counts that element's sites, in the structure's order.", "The formation energy is relative to double hcp La, fcc Cu and diamond Ge."], "values": {"formation_energy_eV_per_atom": -0.632, "energy_above_hull_meV_per_atom": 49, "cohesive_energy_eV_per_atom": 4.53, "band_gap_eV": 0.0, "states_at_fermi_level_per_eV_per_atom": 0.27, "unenhanced_sommerfeld_coefficient_mJ_per_K2_per_mol_of_atoms": 0.64, "density_g_per_cm3": 7.32, "volume_Å3_per_atom": 19.81, "magnetic_order": "none", "dimensions_of_bonding": 3, "is_polar": false, "nearest_neighbours_Å": {"Cu–Cu": 2.46, "Ge–Ge": 2.5, "Cu–Ge": 2.53, "La–Ge": 3.08}, "neighbours": {"La1": "6 Ge (4 at 3.08 and 2 at 3.13 Å), 8 Cu at 3.45 Å and 4 La at 3.93 Å", "La2": "8 Ge (2 at 3.08, 4 at 3.22 and 2 at 3.59 Å), 6 Cu (4 at 3.12 and 2 at 3.18 Å) and 3 La (2 at 3.93 and 1 at 3.96 Å)", "Cu": "1 Cu at 2.46 Å, 4 Ge (1 at 2.53, 2 at 2.64 and 1 at 2.80 Å) and 5 La (2 at 3.12, 1 at 3.18 and 2 at 3.45 Å)", "Ge1": "1 Ge at 2.50 Å, 2 Cu at 2.53 Å and 6 La (2 at 3.08 and 4 at 3.22 Å)", "Ge2": "6 Cu (4 at 2.64 and 2 at 2.80 Å) and 5 La (2 at 3.08, 1 at 3.13 and 2 at 3.59 Å)"}, "lowest_mixture_of_other_formulas": [{"formula": "LaCuGe", "space_group": "P6_3/mmc", "share_of_atoms": 0.545, "formation_energy_eV_per_atom": -0.743, "structure_is_by_analogy": true}, {"formula": "LaCu2Ge2", "space_group": "I4/mmm", "share_of_atoms": 0.455, "formation_energy_eV_per_atom": -0.601, "structure_is_from": "the Materials Project"}], "energy_above_that_mixture_meV_per_atom": 46}, "structure": {"cell": {"a": 4.414, "b": 6.796, "c": 14.53}, "sites": [["La", "2a", 0, 0, 0], ["La", "4j", 0.5, 0, 0.3636], ["Cu", "8l", 0, 0.3191, 0.338], ["Ge", "4h", 0, 0.1843, 0.5], ["Ge", "4i", 0, 0, 0.2157]], "relaxed_in": "r²SCAN", "before_relaxation": {"source": "a calculated one from the Alexandria database", "space_group": "Immm", "cell": {"a": 4.425, "b": 6.82, "c": 14.594}, "sites": [["La", "2a", 0, 0, 0], ["La", "4j", 0.5, 0, 0.3653], ["Cu", "8l", 0, 0.3171, 0.3365], ["Ge", "4h", 0, 0.186, 0.5], ["Ge", "4i", 0, 0, 0.2168]]}}, "notes_on_the_results": {"notes": ["The crystal lies 49 meV per atom above another structure of this formula, one from OQMD in space group Immm too but with its atoms arranged differently. That structure has a formation energy of −0.681 eV per atom and 20.2 Å³ per atom, and is listed with 11 atoms in its primitive cell. On its own mesh of k-points, that structure's gap is zero in r²SCAN.", "The relaxed crystal is itself among the listed phases, one built by analogy with a form of Nd₃Cu₄Ge₄.", "No lower state came from starting with parallel spins."]}, "run_times": {"relaxation_and_ground_state": ["The learned potential PET-MAD, first guess at the structure, which DFT may not use (11 atoms): 14 s on 4 vCPUs (AMD EPYC).", "r²SCAN single point, 5 runs (11 atoms): from 15 s (160 k-points, light settings) to 63 s (432 k-points) on 4 vCPUs (Intel Xeon), summing to 2.8 min.", "r²SCAN relaxation (11 atoms, 200 k-points, 5 steps): 15 s on 16 vCPUs (Intel Xeon).", "r²SCAN single point with band energies (11 atoms, 240 k-points, bands at 171 k-points): 29 s on 16 vCPUs (Intel Xeon).", "Together these used 24 vCPU-minutes."]}}